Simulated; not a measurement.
{"film": "amorphous Ge₂As₃Se₅", "guest": "Be", "charge": "0", "method": "Plane-wave PAW DFT in our DFT code, at Γ, in fixed periodic cells with one added atom of the guest. Many starts were proposed by a learned potential, and r²SCAN found every structure here, with a cutoff of 330 eV, coarse grids and a held total spin. Energies are single points at those structures, with a free spin and the program's search for lower electronic states, in r²SCAN, r²SCAN+rVV10 and PBEsol at 570 eV, and in HSE06 and DD-PBE0 at 510 eV. (The cutoffs are smooth, and the program's warnings quote their upper ends, 10% higher.) Another method may prefer another site, spin or path than r²SCAN's. DD-PBE0 is PBE0 with 1/ε∞ of exact exchange, here 0.14. A full shell with a wide gap was tested for a magnetic state only in r²SCAN. There is no spin–orbit coupling, and no thermal or zero-point term. A cell's highest filled and lowest empty Kohn–Sham levels are given where they lie at the guest, shifted for its images, which can put them outside the gap.", "cells": "The film is modelled by 6 periodic cells, with no surface, which were chosen from 10 for a low energy and a wide gap. First a learned NEP potential quenched them from the melt at a median rate of about 0.5 K/ps under 0.3 GPa, and the learned PET-MAD-S 1.6 annealed those. r²SCAN, in an earlier build of our DFT code, then aged each by keeping whichever of over 100 local disturbances lowered it, and r²SCAN+rVV10 relaxed it to zero stress. This record uses 2 of them.", "check_against_measurements": "This film and charge haven't been checked. In the method's main check, which it missed, singly charged ions' barriers in SiO₂ and As₂Se₃ were about a quarter too low. Six looser comparisons were from 56% too low to 31% too high, and four disputed or doubtful measurements were missed by factors of 2 to 9.", "known_errors": "Cells' barriers scatter by a median 21% of their mean. A missed chain leaves a barrier too high, and a missed site too low. Searched twice as hard from another seed, 11 barriers under 2.8 eV moved by a mean of 7% (37% at worst). Higher ones are usually too high: 11 moved by a mean of 12% (39% at worst), mostly downwards. The RPA, at r²SCAN's structures, differed from 113 full shells' barriers by a mean of 4%, and VASP's r²SCAN from 14 barriers by 1%. In cells four times as large, 9 barriers at charge +1 moved by a mean of 1.4%, and 3 other saddles weren't found again. Real films have rarer and deeper traps, and other defects, than a few small cells do.", "film_alone": {"atoms_in_a_cell": {"As": 30, "Ge": 20, "Se": 50}, "density_g_per_cm3": 4.48, "r²SCAN_permittivity_at_Γ_as_a_median_of_three_cells": {"static": 9.21, "optical": 6.99}, "gap_at_Γ_eV": {"r²SCAN": 1.32, "r²SCAN+rVV10": 1.31, "PBEsol": 1.06, "HSE06": 1.78, "DD-PBE0": 1.85}, "flaws_summed_over_these_cells": {"As with 4 bonds": 1, "Ge with 3 bonds": 2, "Ge with 2 bonds": 2, "Se with 3 bonds": 3, "Se with 1 bonds": 2}}, "definitions": "A cell's barrier is the highest top on the lowest chain of hops found that takes the guest from its lowest site to a site at least 10 Å away, and counts from the lowest site. The search, in r²SCAN, pulled the guest from the low sites in many directions, ran elastic bands between some of them, converged the saddles that mattered, and relaxed to both sides of each. The other methods were run only at the first site and r²SCAN's one or two highest tops, so they can miss their own highest. It's that atom's own barrier, with no field and no other defect. The charge is the whole cell's, and the barrier has no correction for its images. The film's strain energy is that of its atoms as they stand, with the guest taken away, over the untouched film. Its lasting change compares the last site with the first, each emptied and relaxed. Two of the film's atoms count as bonded up to 0.33 Å over their covalent radii's sum, unless both are Si, Ge, B or P and they share two or more N, O or C neighbours. A bond is listed as broken or made only if their distance also changes by over 0.5 Å, and a metal's contacts with metals, Si or Ge aren't listed.", "this_charge's_mean_energy_over_the_stablest_at_mid-gap_eV": {"r²SCAN": 0.0, "HSE06": 0.0}, "mean_barrier_eV": {"r²SCAN": 1.6, "r²SCAN+rVV10": 1.57, "PBEsol": 1.44, "HSE06": 1.82, "DD-PBE0": 1.68}, "methods_spread_percent_of_r²SCAN's": 24, "methods_agree_on_the_cells'_order": true, "rates": {"about": "log₁₀ of the rate a second of such a move, from each method's mean barrier, with an assumed prefactor of 10¹³ a second, no field, and the film and the charge unchanged. An error of 0.2 eV is 1.5 powers of ten at 400 °C.", "100 °C": {"r²SCAN": -8.6, "r²SCAN+rVV10": -8.2, "PBEsol": -6.4, "HSE06": -11.6, "DD-PBE0": -9.7, "r²SCAN's_slowest_and_fastest_cells": [-13.4, -3.8]}, "400 °C": {"r²SCAN": 1.0, "r²SCAN+rVV10": 1.2, "PBEsol": 2.2, "HSE06": -0.6, "DD-PBE0": 0.4, "r²SCAN's_slowest_and_fastest_cells": [-1.6, 3.7]}}, "by_cell": {"cell 1": {"search": "5 paths that a learned potential proposed, 216 pulls (69 of them drawing together atoms of the film that had lost a bond) and 12 bands met 151 sites and 38 converged saddles, in 16,574 force calls, of which the last 5,441 gained little or nothing.", "barrier_eV": {"r²SCAN": 1.25, "r²SCAN+rVV10": 1.21, "PBEsol": 0.91, "HSE06": 1.37, "DD-PBE0": 1.26}, "r²SCAN": {"lowest_site": {"film's_bonds_changed": {"broken": {"As–Se": 2}, "made": {"As–Se": 1}}, "neighbours_Å": "Se 2.08, Se 2.08, Se 2.23", "guest's_Bader_charge_e": 1.63, "cell's_moment_μB": 0, "film's_strain_energy_eV": 1.77, "atoms_within_3.6_Å_of_the_guest_xyz": "Se -1.76 0.60 0.93; Se 1.59 -1.07 0.82; Se -0.36 0.13 -2.20; As -2.66 0.17 -1.25; Ge 0.34 -1.47 2.76; Se -2.36 -2.26 -1.25; As 2.90 2.07 -0.14"}, "highest_top": {"distance_from_the_lowest_site_Å": 5.8, "film's_bonds_changed_since_then": {"broken": {"As–Se": 4, "Ge–Se": 3}, "made": {"As–As": 1, "As–Se": 4, "Ge–Se": 3}}, "neighbours_Å": "Se 2.14, Se 2.29, Se 2.32, Se 2.35", "guest's_Bader_charge_e": 1.63, "cell's_moment_μB": 0, "film's_strain_energy_eV": 3.2, "atoms_within_3.6_Å_of_the_guest_xyz": "Se -0.52 0.07 -2.07; Se -0.46 -1.83 1.29; Se -1.51 1.51 0.90; Se 2.16 0.73 0.58; Ge -2.48 -0.60 1.33; As 2.77 0.91 -1.78; Ge 0.57 -1.78 -2.94"}, "hops": [{"top_eV": 0.49, "top_is": "the highest point of a pull or a band, as no saddle converged", "neighbours_at_the_top_Å": "Se 2.06, Se 2.09", "next_site_eV": 0.13, "neighbours_there_Å": "Se 2.07, Se 2.13, Se 2.24, Ge 2.72", "guest_moves_Å": 1.7, "film's_largest_move_Å": 1.6}, {"top_eV": 1.16, "neighbours_at_the_top_Å": "Se 2.13, Se 2.18, Se 2.19, As 2.51", "next_site_eV": 0.55, "neighbours_there_Å": "Se 2.16, Se 2.27, As 2.35, Se 2.40", "guest_moves_Å": 1.1, "film's_largest_move_Å": 1.8, "lesser_sites_passed": 1}, {"top_eV": 1.03, "neighbours_at_the_top_Å": "Se 2.14, As 2.31, Se 2.32", "next_site_eV": 0.52, "neighbours_there_Å": "Se 2.10, Se 2.23, As 2.25", "guest_moves_Å": 2.5, "film's_largest_move_Å": 1.0, "lesser_sites_passed": 1}, {"top_eV": 1.11, "neighbours_at_the_top_Å": "Se 2.19, Se 2.31, As 2.34, Se 2.58, Se 2.67, Ge 2.69", "next_site_eV": 0.67, "neighbours_there_Å": "Se 2.18, Se 2.24, Se 2.32, Se 2.32", "guest_moves_Å": 2.2, "film's_largest_move_Å": 1.1, "lesser_sites_passed": 3}, {"top_eV": 1.25, "neighbours_at_the_top_Å": "Se 2.14, Se 2.29, Se 2.32, Se 2.35", "next_site_eV": 0.58, "neighbours_there_Å": "Se 2.14, Se 2.30, Se 2.31, Se 2.34", "guest_moves_Å": 1.2, "film's_largest_move_Å": 1.4, "lesser_sites_passed": 2}, {"top_eV": 1.22, "neighbours_at_the_top_Å": "Se 2.18, Se 2.25, Se 2.30, Se 2.34", "next_site_eV": 1.07, "neighbours_there_Å": "Se 2.11, Se 2.19, Se 2.29", "guest_moves_Å": 5.0, "film's_largest_move_Å": 1.4, "lesser_sites_passed": 6}], "film's_bonds_changed_at_the_end": {"broken": {"As–Se": 2, "Ge–Se": 1}, "made": {"As–Se": 3, "Ge–Se": 1}}, "lasting_change_in_the_film_eV": -0.27}}, "cell 2": {"search": "5 paths that a learned potential proposed, 147 pulls (44 of them drawing together atoms of the film that had lost a bond) and 11 bands met 152 sites and 19 converged saddles, in 12,665 force calls, of which the last 3,909 gained little or nothing.", "barrier_eV": {"r²SCAN": 1.96, "r²SCAN+rVV10": 1.93, "PBEsol": 1.97, "HSE06": 2.26, "DD-PBE0": 2.1}, "r²SCAN": {"lowest_site": {"film's_bonds_changed": {"broken": {"As–As": 1, "As–Se": 1, "Ge–Se": 1}, "made": {"As–Se": 2, "Ge–Se": 1}}, "neighbours_Å": "Se 2.18, Ge 2.27, As 2.27, Se 2.27", "guest's_Bader_charge_e": 1.57, "cell's_moment_μB": 0, "film's_strain_energy_eV": 1.56, "atoms_within_3.6_Å_of_the_guest_xyz": "Se -0.10 2.11 -0.53; Ge -2.20 -0.36 0.39; As 1.05 -1.07 -1.71; Se 0.86 -0.19 2.09; Ge 1.89 -2.28 1.46; As 2.81 1.28 1.48; Se 3.04 -1.66 -0.48; Ge 0.22 -3.31 -1.26; Ge -0.99 2.15 -2.71"}, "highest_top": {"distance_from_the_lowest_site_Å": 5.7, "film's_bonds_changed_since_then": {"broken": {"As–Se": 4, "Ge–Se": 1}, "made": {"As–As": 1, "As–Se": 1, "Ge–Se": 1}}, "neighbours_Å": "Se 2.07, Se 2.14, As 2.16", "guest's_Bader_charge_e": 1.62, "cell's_moment_μB": 0, "film's_strain_energy_eV": 3.12, "atoms_within_3.6_Å_of_the_guest_xyz": "Se -0.04 0.68 1.95; Se 0.24 -1.92 -0.93; As 0.66 1.07 -1.75; As -1.65 0.69 -2.21; As 1.17 -2.43 1.21; Ge 2.29 0.91 1.64; As -2.49 2.49 -0.65"}, "hops": [{"top_eV": 1.5, "neighbours_at_the_top_Å": "Se 2.23, Se 2.23, As 2.27, Se 2.37", "next_site_eV": 0.78, "neighbours_there_Å": "Se 2.22, Se 2.25, Se 2.27, As 2.35", "guest_moves_Å": 2.9, "film's_largest_move_Å": 1.2, "lesser_sites_passed": 1}, {"top_eV": 1.24, "neighbours_at_the_top_Å": "Se 2.10, Se 2.11, Ge 2.23, Se 2.71", "next_site_eV": 0.66, "neighbours_there_Å": "Se 2.19, Se 2.22, Ge 2.26, Se 2.36", "guest_moves_Å": 3.1, "film's_largest_move_Å": 0.8, "lesser_sites_passed": 1}, {"top_eV": 1.14, "neighbours_at_the_top_Å": "Se 2.15, Se 2.16, As 2.24", "next_site_eV": 0.65, "neighbours_there_Å": "Se 2.18, Se 2.21, As 2.27, Se 2.30", "guest_moves_Å": 2.2, "film's_largest_move_Å": 0.9, "lesser_sites_passed": 3}, {"top_eV": 1.96, "neighbours_at_the_top_Å": "Se 2.07, Se 2.14, As 2.16", "next_site_eV": 1.1, "neighbours_there_Å": "Se 2.06, As 2.21, Se 2.27", "guest_moves_Å": 4.7, "film's_largest_move_Å": 0.9, "lesser_sites_passed": 3}, {"top_eV": 1.66, "neighbours_at_the_top_Å": "Se 2.12, Se 2.23, As 2.39, As 2.46", "next_site_eV": 0.07, "neighbours_there_Å": "Se 2.16, Se 2.17, As 2.24, Se 2.30", "guest_moves_Å": 4.2, "film's_largest_move_Å": 0.9, "lesser_sites_passed": 1}, {"top_eV": 1.69, "neighbours_at_the_top_Å": "Se 2.10, As 2.20", "next_site_eV": 1.5, "neighbours_there_Å": "Se 2.13, As 2.24, Se 2.30", "guest_moves_Å": 3.1, "film's_largest_move_Å": 1.8, "lesser_sites_passed": 1}], "film's_bonds_changed_at_the_end": {"broken": {"As–Se": 5, "Ge–Se": 1}, "made": {"As–Se": 3, "As–As": 1, "Ge–Se": 2}}, "lasting_change_in_the_film_eV": 0.72}}}, "doubts": ["Some of these results are doubtful; see the notes after them."], "notes_on_the_results": {"doubts": ["At the lowest site in cell 1, the guest binds to or undoes a flaw of the cell's own (As with 4 bonds, Se with 1 bonds), which may hold some of the charge, and may be rarer in a real film.", "In cell 1 the guest leaves the film damaged, so a lower way probably exists, which may be a collective one.", "In the single step over the highest top in cell 1, one of the film's atoms moves 1.2 Å, and the guest only 0.1 Å. That may be what frees the guest, or a lower chain may avoid it.", "At the lowest site in cell 2, the guest binds to or undoes a flaw of the cell's own (Ge with 3 bonds, Se with 1 bonds, Se with 3 bonds), which may hold some of the charge, and may be rarer in a real film.", "In cell 2 the guest leaves the film damaged, so a lower way probably exists, which may be a collective one."]}, "run_times": ["further relaxations at one charge, in r²SCAN at the searches' cutoff, in our DFT code, 2 runs (101 atoms): 167 to 187 s each on one H100.", "a stretch of the search for hops, in r²SCAN at the searches' cutoff, in our DFT code, 5 runs (101 atoms): 396 to 865 s each on one H100.", "searches for saddles and their ends with a learned potential, and not DFT, 4 runs (101 atoms): 419 to 496 s each on one shared H100.", "saddles from proposed paths, in r²SCAN at the searches' cutoff, in our DFT code, 2 runs (101 atoms): 251 to 307 s each on one H100.", "bands that could complete a lower chain, in r²SCAN at the searches' cutoff, in our DFT code, 3 runs (101 atoms): 27 to 94 s each on one H100.", "single points in r²SCAN, with the search for lower states, in our DFT code, 8 runs (100 to 101 atoms): 389 to 2,417 s each on 8 vCPUs (AMD EPYC 9755).", "single points in r²SCAN, then r²SCAN+rVV10, then PBEsol, with the search for lower states, in our DFT code, 5 runs (101 atoms): 454 to 2,086 s each on 8 vCPUs (AMD EPYC 9755).", "single points in HSE06, then DD-PBE0, with the search for lower states, in our DFT code, 5 runs (101 atoms): 46 to 57 s each on one H100.", "relaxations of the film with the guest taken out, in r²SCAN at the searches' cutoff, in our DFT code, 2 runs (100 atoms): 981 to 1,417 s each on 4 vCPUs (AMD EPYC 9755)."]}